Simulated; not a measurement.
{"material": "amorphous SiO₂/largely crystalline HfO₂ with an oxide layer of Pm, at 10.9×10¹⁴ cations/cm²", "family": "thinner and thicker dipole layers between amorphous silica and largely crystalline hafnia", "design": {"dopant": "Pm", "codopant": null, "share": 50, "cations": 12}, "added_cations_1e14_per_cm2": {"Pm": 10.88}, "method": "Learned potentials made this structure. NEP89 quenched the two films, and PET-MAD relaxed them, and then, with every mass set to 25 u, melted the middle of the stack at 5000 K, held it at 3200 K for 4.5 ps, cooled it to 1400 K in 9 ps and then to 100 K, and relaxed it. r²SCAN in our DFT code at 500 eV (PAW, Γ point, dipole correction) then relaxed it for up to 12 steps, towards 0.12 eV/Å. Atoms tagged 0 stayed where the potentials put them, and those tagged 2 moved as one body. The undoped stacks' and crystalline oxides' values were calculated beforehand in our DFT code, with the same PAW files. A threshold shift is the vacuum step of a blank, which is the same stack with a layer of HfO₂, less this stack's. The learned potential is poor for open 4f shells, so it melted La in place of Pm, and only the DFT relaxation tells the two apart. There Pm is trivalent, with its 4f electrons held in the core, so their levels are left out of the gap. The blank's layer has as many cations as this one. What HSE06 adds to the blank is taken from a blank with eight. No cell was tested for whether bonds still join the silica to the hafnia.", "check_against_measurements": "At this dose the method failed its check. With La, Al and Y, mean shifts from the blank were 0.37 V off, where predicting no shift gives 0.29, though the three came out in the measured order. From the stack with no layer, which wasn't the check's zero, they were 0.20 V off. The measured values were interpolated or scaled from other doses, and the other elements and quantities are unchecked at this one. No measured shift was compared for Pm.", "limits": "There is no silicon channel, gate metal or fixed charge, and the layer was put at the interface by hand. The potentials have no explicit long-range electrostatics. PET-MAD's energies favour large dipoles more than r²SCAN's do, so it probably exaggerates differences between layers. The slab's free faces can set its gap. The melt's height is fixed by an assumed volume for each oxide, which the added thickness mostly repeats.", "note": "This is one small glass. Its step scatters from glass to glass by 0.6 to 1.2 V, depending on the layer, so only the mean of many is a prediction. A state's shares are as our DFT code divides it among the atoms, and another division would give other shares.", "caution": "Some of these results are doubtful; see the notes after them.", "zero_of_the_shifts": "The blank only adds HfO₂ to HfO₂, which should shift nothing, yet its vacuum step lies 0.41 ± 0.05 V from that of the stack with no layer, for an unknown cause. So the zero of these shifts is unsure by about that much, and those from the blank were mostly more negative than the measured ones.", "threshold_shift_of_all_cells_V": {"mean": -0.833, "standard_error": 0.078, "cells": 128, "mean_from_the_stack_with_no_layer": -0.423}, "r2SCAN": {"vacuum_step_hafnia_less_silica_eV": 1.481, "slab_gap_eV": 2.586, "highest_filled_state_shares": {"O": 0.95, "Si": 0.0, "Hf": 0.04, "Pm": 0.01}, "lowest_empty_state_shares": {"O": 0.65, "Si": 0.25, "Hf": 0.0, "Pm": 0.1}, "threshold_shift_V": -2.733, "largest_force_left_eV_per_angstrom": 0.093, "dopants": {"Pm": {"effective_coordination_number": 5.28, "oxygen_bond_angstrom": 2.36, "share_of_its_oxygens_on_Si": 0.5, "share_of_its_oxygens_on_Hf": 0.39}}, "Si_O_Si_bridges": 40, "oxygens_on_one_Si": 16, "O_O_bonds": 0}, "structure_from_the_learned_potentials": {"cell_angstrom": [10.5, 10.5, 31.0], "elements": "O O O O Si O O Si Si Si O O Si O O O O Si Si O O O O O Si Si O Si O O O O O Si Si Si O Si Si Si Si O O O O O O Si O O O O O O O O O O Si Si Si O O Si O O Si O O O Si O O O Hf O O Hf O O O Hf O O Hf O Hf Hf O O O O Hf Hf Hf O O O Hf Hf O O O O O O O Hf Hf Hf Hf O O Hf Hf O O O O Hf O O Hf Hf O Hf O Hf O O O Hf O O O O O O Hf O O O O O Pm O O O O O O O Pm O O O O O Pm Pm Pm Pm O O Pm Pm Pm O Pm O Pm O Pm O", "tags": "010010111110011101101110100110101000000001110010011010100001000001101110212112121222212221121112211222222211111112221111121121121212121222221211111111111111111111111111111111", "positions_angstrom": [[6.782, 2.084, 7.481], [7.836, 8.7, 10.47], [2.41, 1.189, 8.279], [6.141, 0.869, 5.242], [2.514, 4.901, 12.491], [6.708, 7.78, 6.51], [3.781, 8.492, 11.223], [7.599, 2.424, 15.693], [0.783, 2.606, 11.432], [2.228, 9.794, 15.41], [4.212, 3.726, 10.104], [4.824, 8.987, 5.363], [7.979, 6.825, 6.928], [5.114, 2.105, 12.026], [6.406, 4.316, 11.395], [7.592, 4.041, 15.818], [10.348, 5.186, 8.163], [2.549, 0.514, 9.746], [8.764, 7.518, 9.873], [9.706, 1.882, 7.884], [9.059, 9.443, 15.592], [1.819, 9.544, 13.8], [7.884, 6.13, 10.329], [5.014, 4.557, 7.679], [5.437, 0.882, 11.042], [10.426, 5.354, 6.548], [1.465, 5.712, 6.096], [8.174, 10.042, 11.321], [2.027, 9.468, 9.414], [2.702, 5.34, 8.374], [0.254, 2.345, 12.903], [10.083, 3.88, 5.992], [6.607, 10.486, 11.707], [9.359, 0.531, 8.718], [7.016, 2.098, 5.869], [4.957, 0.007, 5.97], [5.346, 5.989, 5.42], [6.513, 0.741, 8.338], [1.21, 9.049, 8.002], [5.143, 7.518, 6.03], [9.977, 2.309, 6.337], [5.69, 6.798, 11.983], [10.23, 7.572, 10.479], [4.044, 4.328, 12.76], [9.336, 6.486, 6.053], [7.905, 10.429, 8.357], [1.53, 1.253, 10.766], [2.366, 6.455, 7.247], [0.948, 1.643, 6.003], [1.412, 0.679, 15.821], [6.202, 1.452, 9.728], [7.331, 5.355, 7.117], [9.699, 6.394, 18.169], [8.602, 1.874, 5.529], [4.014, 0.425, 10.404], [1.222, 7.476, 7.792], [6.362, 3.542, 5.468], [3.753, 7.246, 6.893], [2.174, 0.802, 6.683], [4.312, 7.022, 11.109], [5.979, 4.816, 6.398], [10.334, 9.829, 8.277], [5.356, 10.391, 7.567], [4.13, 4.898, 8.995], [1.809, 9.721, 6.654], [4.713, 6.263, 9.704], [4.924, 3.637, 11.594], [3.577, 0.885, 5.862], [8.979, 9.701, 12.653], [2.906, 6.254, 11.616], [6.975, 5.829, 11.709], [8.545, 7.534, 8.248], [7.63, 5.525, 23.932], [9.412, 4.191, 21.747], [2.378, 6.644, 24.229], [4.178, 1.491, 20.13], [8.106, 2.195, 14.144], [9.38, 1.392, 24.23], [7.684, 9.662, 19.998], [7.627, 8.051, 23.74], [2.548, 4.053, 21.24], [4.128, 4.06, 25.329], [4.12, 2.804, 23.746], [5.878, 8.017, 25.691], [2.377, 1.395, 24.23], [4.01, 6.343, 20.231], [5.88, 6.643, 24.223], [4.127, 9.309, 25.326], [2.38, 5.21, 25.758], [7.742, 4.504, 19.847], [0.667, 9.583, 20.206], [0.625, 8.05, 23.742], [7.629, 8.3, 21.613], [2.397, 0.244, 20.384], [4.103, 2.834, 21.67], [5.881, 5.208, 25.752], [0.626, 2.801, 23.747], [9.362, 9.39, 21.899], [5.976, 0.34, 20.357], [5.879, 1.393, 24.228], [9.379, 2.765, 25.7], [2.376, 8.017, 25.698], [5.878, 10.457, 25.755], [2.379, 10.459, 25.756], [4.128, 0.278, 23.936], [7.628, 2.801, 23.744], [5.693, 6.159, 18.298], [9.472, 5.728, 20.262], [7.667, 3.073, 21.494], [0.65, 3.089, 21.537], [3.964, 7.994, 21.576], [6.296, 1.642, 16.242], [7.704, 7.005, 20.071], [0.628, 9.306, 25.327], [7.629, 9.305, 25.325], [9.379, 10.456, 25.757], [0.439, 4.311, 19.741], [2.44, 9.388, 21.963], [5.919, 6.852, 22.026], [9.399, 0.318, 20.448], [9.393, 6.87, 22.044], [7.629, 0.276, 23.938], [2.312, 5.233, 19.436], [6.036, 5.757, 20.236], [9.377, 8.014, 25.695], [0.72, 8.185, 21.716], [2.333, 6.886, 22.196], [7.63, 4.059, 25.325], [5.929, 1.63, 22.089], [9.377, 5.208, 25.754], [0.605, 1.65, 20.15], [0.629, 4.057, 25.331], [2.363, 1.63, 22.082], [5.877, 2.768, 25.696], [9.68, 0.044, 18.41], [0.629, 0.274, 23.937], [0.63, 5.523, 23.938], [2.377, 2.768, 25.702], [9.38, 6.642, 24.225], [4.12, 8.053, 23.742], [9.351, 1.694, 22.056], [4.127, 5.527, 23.937], [5.705, 4.044, 21.315], [2.679, 3.715, 18.204], [0.463, 8.48, 18.162], [5.75, 9.323, 21.63], [8.862, 1.73, 16.51], [7.635, 1.65, 20.069], [7.961, 5.894, 12.932], [3.766, 9.967, 15.938], [1.867, 3.82, 11.483], [2.368, 6.61, 17.932], [4.078, 1.429, 17.343], [1.679, 8.446, 16.166], [1.576, 5.393, 13.67], [10.078, 3.153, 10.504], [0.26, 3.808, 15.936], [9.12, 0.577, 10.355], [4.376, 8.086, 17.769], [10.005, 0.655, 14.388], [1.088, 5.868, 16.052], [7.95, 7.97, 14.386], [0.743, 6.911, 20.134], [9.374, 6.371, 15.251], [9.4, 4.249, 14.058], [7.651, 10.234, 17.308], [1.537, 8.397, 11.846], [6.731, 7.997, 16.38], [8.72, 4.085, 9.186], [2.267, 0.484, 18.371], [0.523, 2.173, 17.705], [5.523, 10.4, 18.391], [7.714, 5.898, 17.206], [3.67, 9.076, 19.824]]}, "structure_after_r2SCAN": {"cell_angstrom": [10.5, 10.5, 31.0], "elements": "O O O O Si O O Si Si Si O O Si O O O O Si Si O O O O O Si Si O Si O O O O O Si Si Si O Si Si Si Si O O O O O O Si O O O O O O O O O O Si Si Si O O Si O O Si O O O Si O O O Hf O O Hf O O O Hf O O Hf O Hf Hf O O O O Hf Hf Hf O O O Hf Hf O O O O O O O Hf Hf Hf Hf O O Hf Hf O O O O Hf O O Hf Hf O Hf O Hf O O O Hf O O O O O O Hf O O O O O Pm O O O O O O O Pm O O O O O Pm Pm Pm Pm O O Pm Pm Pm O Pm O Pm O Pm O", "tags": "010010111110011101101110100110101000000001110010011010100001000001101110212112121222212221121112211222222211111112221111121121121212121222221211111111111111111111111111111111", "positions_angstrom": [[6.782, 2.084, 7.481], [7.909, 8.651, 10.466], [2.41, 1.189, 8.279], [6.141, 0.869, 5.242], [2.649, 4.848, 12.496], [6.708, 7.78, 6.51], [3.869, 8.427, 11.205], [7.823, 2.082, 15.832], [0.827, 2.55, 11.46], [2.3, 9.414, 15.284], [4.221, 3.705, 10.075], [4.824, 8.987, 5.363], [7.979, 6.825, 6.928], [5.139, 2.052, 12.007], [6.483, 4.215, 11.236], [7.817, 3.707, 15.942], [10.348, 5.186, 8.163], [2.567, 0.484, 9.746], [8.838, 7.48, 9.865], [9.706, 1.882, 7.884], [9.172, 9.236, 15.403], [1.826, 9.291, 13.666], [7.998, 6.055, 10.287], [5.014, 4.557, 7.679], [5.462, 0.817, 11.038], [10.426, 5.354, 6.548], [1.465, 5.712, 6.096], [8.229, 9.996, 11.332], [2.053, 9.441, 9.396], [2.702, 5.34, 8.374], [0.207, 2.22, 12.872], [10.083, 3.88, 5.992], [6.652, 10.431, 11.665], [9.359, 0.531, 8.718], [7.016, 2.098, 5.869], [4.957, 0.007, 5.97], [5.346, 5.989, 5.42], [6.513, 0.741, 8.338], [1.21, 9.049, 8.002], [5.143, 7.518, 6.03], [9.977, 2.309, 6.337], [5.817, 6.702, 11.907], [10.315, 7.535, 10.434], [4.2, 4.319, 12.728], [9.336, 6.486, 6.053], [7.905, 10.429, 8.357], [1.552, 1.217, 10.752], [2.366, 6.455, 7.247], [0.948, 1.643, 6.003], [1.546, 0.334, 15.704], [6.186, 1.44, 9.719], [7.331, 5.355, 7.117], [10.071, 5.943, 17.892], [8.602, 1.874, 5.529], [4.036, 0.371, 10.388], [1.222, 7.476, 7.792], [6.362, 3.542, 5.468], [3.753, 7.246, 6.893], [2.174, 0.802, 6.683], [4.426, 6.971, 11.072], [5.979, 4.816, 6.398], [10.334, 9.829, 8.277], [5.356, 10.391, 7.567], [4.13, 4.898, 8.995], [1.809, 9.721, 6.654], [4.778, 6.255, 9.635], [4.995, 3.575, 11.537], [3.577, 0.885, 5.862], [9.064, 9.625, 12.624], [3.017, 6.158, 11.53], [7.079, 5.696, 11.655], [8.545, 7.534, 8.248], [7.908, 4.806, 23.668], [9.719, 3.505, 21.447], [2.656, 5.925, 23.964], [4.452, 0.815, 19.844], [8.249, 1.894, 14.248], [9.658, 0.673, 23.966], [7.95, 8.989, 19.746], [7.906, 7.332, 23.476], [2.806, 3.346, 20.945], [4.406, 3.341, 25.064], [4.398, 2.085, 23.481], [6.157, 7.298, 25.427], [2.656, 0.676, 23.966], [4.265, 5.537, 20.031], [6.158, 5.924, 23.959], [4.406, 8.59, 25.062], [2.659, 4.491, 25.494], [8.029, 3.842, 19.602], [0.947, 8.955, 20.072], [0.904, 7.331, 23.478], [7.91, 7.591, 21.337], [2.687, -0.442, 20.171], [4.382, 2.16, 21.412], [6.16, 4.489, 25.488], [0.905, 2.082, 23.483], [9.609, 8.685, 21.658], [6.248, -0.361, 20.128], [6.158, 0.674, 23.964], [9.658, 2.046, 25.436], [2.654, 7.298, 25.434], [6.157, 9.738, 25.491], [2.658, 9.74, 25.492], [4.406, -0.441, 23.672], [7.906, 2.082, 23.48], [5.94, 5.719, 18.077], [9.778, 5.056, 19.982], [7.953, 2.386, 21.216], [0.942, 2.412, 21.284], [4.235, 7.252, 21.308], [6.537, 1.266, 16.369], [8.015, 6.326, 19.74], [0.907, 8.587, 25.063], [7.908, 8.586, 25.061], [9.658, 9.736, 25.493], [0.721, 3.641, 19.381], [2.762, 8.676, 21.721], [6.23, 6.131, 21.733], [9.675, -0.372, 20.226], [9.675, 6.161, 21.757], [7.908, -0.443, 23.674], [2.618, 4.571, 19.135], [6.313, 5.074, 19.96], [9.656, 7.295, 25.43], [1.011, 7.478, 21.483], [2.608, 6.169, 21.944], [7.909, 3.34, 25.061], [6.189, 0.922, 21.819], [9.656, 4.489, 25.49], [0.868, 1.001, 19.893], [0.908, 3.338, 25.067], [2.651, 0.933, 21.82], [6.156, 2.049, 25.432], [9.984, -0.663, 18.197], [0.908, -0.445, 23.673], [0.909, 4.804, 23.674], [2.656, 2.049, 25.438], [9.659, 5.923, 23.961], [4.398, 7.334, 23.478], [9.613, 1.008, 21.795], [4.406, 4.808, 23.673], [5.982, 3.33, 21.009], [2.978, 2.943, 17.971], [0.885, 7.948, 18.069], [6.012, 8.598, 21.354], [9.121, 1.357, 16.567], [7.896, 0.962, 19.787], [8.058, 5.645, 12.875], [3.869, 9.518, 15.73], [1.972, 3.703, 11.584], [2.684, 5.992, 17.631], [4.316, 0.816, 17.277], [1.714, 8.044, 15.958], [1.753, 5.411, 13.66], [10.192, 3.168, 10.485], [0.408, 3.422, 15.734], [9.117, 0.578, 10.347], [4.703, 7.585, 17.491], [10.136, 0.456, 14.38], [1.128, 5.496, 15.972], [8.178, 7.691, 14.326], [1.085, 6.227, 19.89], [9.45, 6.055, 15.153], [9.394, 3.925, 14.123], [7.945, 9.84, 17.215], [1.663, 8.192, 11.788], [6.965, 7.626, 16.221], [8.816, 4.077, 9.229], [2.486, -0.223, 18.165], [0.844, 1.647, 17.586], [5.762, 9.7, 18.156], [7.987, 5.67, 17.094], [3.897, 8.321, 19.539]]}, "notes_on_the_results": {"known_limit": "Where our DFT code holds a lanthanide's 4f shell in the core, it uses pslibrary's PAW files with an added f projector. That projector was set by agreement with VASP, so a repeat in VASP isn't wholly independent. "}, "run_times": ["melt and quench of 2 cells with the learned potential PET-MAD, 64 runs (174 atoms): 4,081 to 6,000 s each on 4 vCPUs (AMD EPYC).", "r²SCAN relaxation in our DFT code, 128 runs (174 atoms): 169 to 997 s each on 16 vCPUs (AMD EPYC, Intel Xeon).", "HSE06 single point in our DFT code, 4 runs (174 atoms): 548 to 1,548 s each on 16 vCPUs (AMD EPYC, Intel Xeon)."]}